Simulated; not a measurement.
{"property": "formation energy and charge levels of a defect in a 2D semiconductor or insulator", "host": "monolayer PtSe₂ (1T)", "formula": "PtSe2", "defect": "Ni on a site of Pt beside O on a site of Se", "symbol": "Ni_Pt–O_Se", "series": ["Atoms on a site of Pt, beside O on a site of Se, in monolayer PtSe₂, with what is put in changing", "Monolayers with Ni on the site of a cation beside O on the site of an anion, with the host changing"], "method": "Plane-wave PAW DFT in our DFT code, on a free-standing monolayer that repeats only in its plane, with no symmetry and no vibrations. r²SCAN+rVV10 made 78 rough relaxations in a cell of 36 sites at one k-point, from different sites, remade bonds, random moves and net spins, and from the lowest neutral shapes among 120 relaxations in a learned potential. The search had no starts from the learned potential PET-MAD. In 3,051 other cases its starts gave a neutral form over 0.1 eV (4% of a typical gap) below the other first starts' in 1.0%, and such a form of another defect in 2.4%. That test covered only neutral states. r²SCAN+rVV10 relaxed the lowest few at each charge in the main cell of 75 sites at Γ, and HSE06, which has no dispersion here, relaxed the lowest few of those, and each charge's shape at the next. r²SCAN+rVV10 also tried HSE06's lowest. rev-vdW-DF2 relaxed only r²SCAN+rVV10's lowest, or failing that HSE06's. Each of these three functionals has its own lattice, which is held. Forces were brought under 0.025 eV/Å. The charges from −2 to +2 were tried. The screened hybrid is a single point on HSE06's structure. It is r²SCAN with a share of exact exchange that follows the sheet's calculated screening, from 6% at short range to 100% at long range. Spin–orbit coupling is only in the values that name it, which are single points with any moment along the normal. Each listed charge's lowest state in the main cell was tested by our DFT code's search for lower electronic states. A charged cell is corrected to a lone defect by our own form of the dielectric-slab correction (after Komsa and others, Phys. Rev. X 4, 031044), with r²SCAN+rVV10's static polarisabilities and the far atoms' potentials.", "lab_check_and_known_error": "This kind missed its lab check for levels, sites and ionisation energies, and passed it for the type of doping. The levels were measured by tunnelling in Mo and W dichalcogenides on substrates, while these sheets are free, and are themselves uncertain by 0.1 to 0.35 eV. With spin–orbit shifts added, HSE06's one-electron levels missed 21 measured depths by 0.30 eV on average (14% of the gap, against a mark of 10%), mostly by being shallower, and ordered 87% of clearly different pairs rightly. Its charge transition levels missed 12 by 0.29 eV (15%), the screened hybrid's by 0.27 (14%), and both ordered only 55% rightly. HSE06 had the measured type of doping in 24 of 26 cases, and the site, shape or spin in 10 of 14, some of them measured on thicker crystals, and two hosts' ionisation energies missed by 3% on average. Before doubtful measurements were set aside those were 25 of 29, 10 of 15 and, for three hosts, 6%. No formation energy was checked against a measurement. In r²SCAN+rVV10, and mostly in Mo and W dichalcogenides, a cell about twice as large moved formation energies and levels by 0.02 eV on average (under 1% of the mean energy or gap), though a shallow carrier's can move by 0.2. In that functional VASP repeated 49 formation energies to 0.02 eV on average (0.7% of their mean size), and 99 levels to under 0.01 eV (0.3% of the gap). In 59 cases from across this kind, a search with three times the starts found an HSE06 state that was over 0.1 eV lower (4% of a typical gap) at 10 of 195 charges, by up to 0.85 eV, though at none in a Mo or W dichalcogenide.", "definitions": "A defect counts as named while its guests stay near their sites and no other atom leaves its own by most of a bond. Other defects of the same atoms, such as swaps, weren't searched in full. Charge transition levels are thermodynamic, between the lowest shapes and spins found at each charge, and include the weakly screened energy of charging a sheet in vacuum. Of the band gaps, only the screened hybrid's and G₀W₀'s have that energy too, so a level just beyond another method's edge (a negative depth) can be inside a free sheet's gap. The screened hybrid's depths can be a few tenths of an eV too large, as its gap is mostly wider than G₀W₀'s and lacks spin–orbit coupling. A substrate or a dielectric would narrow the gap, and make donors and acceptors shallower. A carrier spreads over the cell if its mean weight on the outer half of the atoms is over 60% of that on all. A charge that is only such a carrier isn't counted, and a method that doesn't hold a charge has no value for its levels. A defect that is positive at mid-gap acts as a donor, and one that is negative as an acceptor, while a neutral one may still be a deep trap. There two charges are given where a level lies within 0.1 eV, and a neutral defect's spread carrier counts as given up. The screening length is 2π times the in-plane polarisability. One-electron levels are Kohn–Sham eigenvalues above that method's valence band, aligned by the far atoms with no charge correction. They're among the ten bands on either side of the last filled one, less those that spread over the cell. Without spin or spin–orbit coupling each holds two electrons. HSE06's solid reservoirs have r²SCAN+rVV10's cells, which are scaled to its own minimum unless they hold layers, chains or molecules. In a limit that is rich in one of the host's elements, the monolayer sets the other's, and no further compound is considered. A method in which the monolayer is unstable against its elements has no such limits. Heights count from the bent sheet, and nearest atoms are in Å from the defect's middle, with z along the normal. Moments are Hirshfeld's. A small v is a vacancy.", "notes": ["HSE06 suits metals poorly, so its formation energies that rest on metallic Pt are less sure, though the levels don't rest on that. In HSE06, r²SCAN+rVV10 and rev-vdW-DF2 that metal has a cohesion of about 4.9, 6.1 and 5.9 eV an atom.", "The functionals differ over magnetic metals, and HSE06 suits them least, so formation energies from metallic Ni are less sure, though the levels don't rest on that. In HSE06, r²SCAN+rVV10 and rev-vdW-DF2 that metal has 0.9, 0.7 and 0.6 μB, and a cohesion of 3.4, 4.8 and 4.9 eV an atom.", "Ni_Pt–O_Se(+1) has opposed moments in HSE06, which favours them, so it may be a broken-symmetry stand-in for the true spin state. Its largest moment is 0.9 μB there, and 0.3 in r²SCAN+rVV10.", "Ni_Pt–O_Se(0) has opposed moments in HSE06, which favours them, so it may be a broken-symmetry stand-in for the true spin state. Its largest moment is 0.9 μB there, and 0.0 in r²SCAN+rVV10.", "At the charge +2, HSE06 didn't hold a further hole at the defect, though a run held it with the same atoms as another defect."], "host_values": {"lattice_constants_Å": {"HSE06": [3.692], "r²SCAN+rVV10": [3.684], "rev-vdW-DF2": [3.719]}, "bonds_in_HSE06_Å": {"Pt–Se": [2.5]}, "band_gap_eV": {"HSE06": 1.98, "screened hybrid": 2.47, "r²SCAN+rVV10": 1.57, "rev-vdW-DF2": 1.3, "r²SCAN+rVV10 with spin–orbit coupling": 1.4, "G₀W₀ from r²SCAN, on HSE06's structure": 2.35}, "valence_band_from_the_vacuum_eV": {"HSE06": -6.13, "screened hybrid": -6.44, "r²SCAN+rVV10": -5.95, "rev-vdW-DF2": -5.86, "r²SCAN+rVV10 with spin–orbit coupling": -5.75}, "static_screening_length_in_r²SCAN+rVV10_Å": 45.9, "formation_energy_eV_per_formula_unit": {"HSE06": -1.55, "r²SCAN+rVV10": -1.06, "rev-vdW-DF2": -0.88}}, "formation_energy_when_neutral_eV": {"from fcc Ni, O₂ gas, fcc Pt and solid Se (P3_121)": {"HSE06": 1.68, "r²SCAN+rVV10": 0.86, "rev-vdW-DF2": 0.7}, "on the two limits": "They are lower bounds, since a guest's own compounds with the host's elements may form first, which can raise them by several eV.", "Pt-rich, with Ni from fcc Ni and O from O₂ gas": {"HSE06": 0.91, "r²SCAN+rVV10": 0.33, "rev-vdW-DF2": 0.26}, "Se-rich, with Ni from fcc Ni and O from O₂ gas": {"HSE06": 0.13, "r²SCAN+rVV10": -0.21, "rev-vdW-DF2": -0.18}}, "energy_to_part_it_into_its_two_neutral_defects_eV": {"HSE06": 0.03, "r²SCAN+rVV10": 0.01, "rev-vdW-DF2": -0.01}, "charge_with_the_Fermi_level_at_mid_gap": {"HSE06": "0 or -1", "screened hybrid": "0", "r²SCAN+rVV10": "0", "rev-vdW-DF2": "0"}, "charges_stable_within_the_gap": {"HSE06": [0, -1], "screened hybrid": [1, 0, -1]}, "charge_transition_levels": [{"transition": "(+1/0)", "from_the_vacuum_eV": {"HSE06": -6.26, "screened hybrid": -6.29, "r²SCAN+rVV10": -6.28}, "above_the_valence_band_eV": {"HSE06": -0.12, "screened hybrid": 0.15, "r²SCAN+rVV10": -0.33}, "below_the_conduction_band_eV": {"HSE06": 2.1, "screened hybrid": 2.32, "r²SCAN+rVV10": 1.9}}, {"transition": "(0/-1)", "from_the_vacuum_eV": {"HSE06": -5.09, "screened hybrid": -4.94, "r²SCAN+rVV10": -4.73, "rev-vdW-DF2": -4.6, "r²SCAN+rVV10 with spin–orbit coupling": -4.73}, "above_the_valence_band_eV": {"HSE06": 1.04, "screened hybrid": 1.5, "r²SCAN+rVV10": 1.22, "rev-vdW-DF2": 1.26, "r²SCAN+rVV10 with spin–orbit coupling": 1.02}, "below_the_conduction_band_eV": {"HSE06": 0.94, "screened hybrid": 0.97, "r²SCAN+rVV10": 0.35, "rev-vdW-DF2": 0.04, "r²SCAN+rVV10 with spin–orbit coupling": 0.38}}, {"transition": "(-1/-2)", "from_the_vacuum_eV": {"HSE06": -4.03, "screened hybrid": -3.84, "r²SCAN+rVV10": -3.7, "rev-vdW-DF2": -3.57, "r²SCAN+rVV10 with spin–orbit coupling": -3.7}, "above_the_valence_band_eV": {"HSE06": 2.1, "screened hybrid": 2.6, "r²SCAN+rVV10": 2.25, "rev-vdW-DF2": 2.29, "r²SCAN+rVV10 with spin–orbit coupling": 2.05}, "below_the_conduction_band_eV": {"HSE06": -0.12, "screened hybrid": -0.13, "r²SCAN+rVV10": -0.68, "rev-vdW-DF2": -0.99, "r²SCAN+rVV10 with spin–orbit coupling": -0.66}}], "agreement_of_the_methods": "HSE06, r²SCAN+rVV10 and rev-vdW-DF2 agree on the sign of the formation energy from the elements, and span 0.98 eV, or 58% of the largest. HSE06, screened hybrid, r²SCAN+rVV10 and rev-vdW-DF2 agree on its charge at mid-gap, though a level lies close to there. From the vacuum, the 3 functionals' (+1/0) levels span 0.03 eV, or 2% of HSE06's gap. From the vacuum, the 4 functionals' (0/-1) levels span 0.49 eV, or 25% of HSE06's gap. From the vacuum, the 4 functionals' (-1/-2) levels span 0.46 eV, or 23% of HSE06's gap.", "states": [{"charge": 1, "method": "HSE06", "net_spin_μB": 1, "structure": "One Ni lies 0.05 Å along the normal and 0.19 Å sideways from a site of Pt, with 1 O at 2.02 Å and 5 Se at 2.40 (×2), 2.45 (×2) and 2.47 Å. One O lies 0.65 Å inwards from a site of Se, with 1 Ni at 2.02 Å and 2 Pt at 2.18 Å. The two sites are 2.50 Å apart. The Ni and the O are 2.02 Å apart.", "largest_moments_μB": ["Ni -0.92", "O 0.44", "Se 0.34", "Se 0.27", "Se 0.27", "Se 0.22", "Se 0.22"], "Bader_charges_e": ["Ni +0.70", "O -0.81"], "one_electron_levels_in_the_gap_eV": {"HSE06": ["1.88: up, empty, 53% on Se, 39% on Pt, 5% on Ni", "1.97: up, empty, 52% on Se, 25% on Pt, 23% on Ni", "0.52: down, empty, 62% on Se, 27% on O, 7% on Pt", "1.06: down, empty, 65% on Se, 13% on O, 12% on Ni, 11% on Pt", "1.18: down, empty, 76% on Se, 14% on Ni, 9% on Pt"]}, "charge_correction_eV": 0.73, "nearest_atoms": ["Ni 0.00 -0.95 -0.13", "O 0.00 0.95 0.55", "Pt 1.76 2.01 -0.17", "Pt -1.76 2.02 -0.17", "Se -1.76 -2.08 1.15", "Se 1.76 -2.08 1.15", "Se 0.00 -3.16 -1.24", "Se 1.84 -0.12 -1.43", "Se -1.84 -0.12 -1.43", "Se 0.00 3.18 -1.50", "Se -1.79 4.10 1.21", "Se 1.79 4.10 1.21", "Se 3.59 0.99 1.22", "Se -3.59 0.99 1.22", "Pt 1.83 -4.30 -0.02", "Pt -1.84 -4.30 -0.02", "Pt -3.69 -1.13 -0.09", "Pt 3.69 -1.13 -0.09"]}, {"charge": 0, "method": "HSE06", "net_spin_μB": 0, "structure": "One Ni lies 0.21 Å sideways from a site of Pt, with 1 O at 2.06 Å and 5 Se at 2.41 (×2), 2.45 (×2) and 2.49 Å. One O lies 0.58 Å inwards from a site of Se, with 1 Ni at 2.06 Å and 2 Pt at 2.14 Å. The two sites are 2.50 Å apart. The Ni and the O are 2.06 Å apart.", "largest_moments_μB": ["Ni 0.87", "Se -0.34", "Se -0.20", "Se -0.20", "Se -0.05", "Se -0.05"], "Bader_charges_e": ["Ni +0.72", "O -0.94"], "one_electron_levels_in_the_gap_eV": {"HSE06": ["1.11: up, empty, 72% on Se, 13% on Ni, 10% on Pt, 5% on O", "1.30: up, empty, 73% on Se, 17% on Ni, 10% on Pt"], "r²SCAN+rVV10 with spin–orbit coupling": ["0.97 (×2): empty", "1.06 (×2): empty"]}, "nearest_atoms": ["Ni 0.00 -0.96 -0.13", "O 0.00 0.96 0.61", "Pt -1.73 1.96 -0.17", "Pt 1.73 1.96 -0.17", "Se 1.74 -2.10 1.16", "Se -1.74 -2.10 1.16", "Se 0.00 -3.19 -1.25", "Se 1.82 -0.14 -1.47", "Se -1.82 -0.14 -1.47", "Se 0.00 3.13 -1.50", "Se 3.56 0.94 1.21", "Se -3.56 0.94 1.21", "Se -1.77 4.06 1.20", "Se 1.77 4.06 1.20", "Pt 1.82 -4.33 -0.02", "Pt -1.82 -4.33 -0.02", "Pt 3.65 -1.17 -0.10", "Pt -3.65 -1.17 -0.10"], "next_states_found": [{"higher_by_eV": {"HSE06": 0.04}, "net_spin_μB": 0, "structure": "One Ni lies 0.06 Å along the normal and 0.17 Å sideways from a site of Pt, with 1 O at 2.03 Å and 5 Se at 2.39 (×3) and 2.42 (×2) Å. One O lies 0.61 Å inwards and 0.08 Å sideways from a site of Se, with 1 Ni at 2.03 Å and 2 Pt at 2.17 Å. The two sites are 2.50 Å apart. The Ni and the O are 2.02 Å apart."}, {"higher_by_eV": {"HSE06": 0.31}, "net_spin_μB": 2, "structure": "One Ni lies 0.15 Å along the normal and 0.32 Å sideways from a site of Pt, with 1 O at 2.07 Å and 4 Se at 2.40 (×2) and 2.44 (×2) Å. From it, that site's other neighbours are 1 Se at 3.16 Å. One O lies 0.50 Å inwards and 0.15 Å sideways from a site of Se, with 1 Ni at 2.07 Å and 2 Pt at 2.12 Å. The two sites are 2.50 Å apart. The Ni and the O are 2.07 Å apart."}]}, {"charge": -1, "method": "HSE06", "net_spin_μB": 1, "structure": "One Ni lies 0.12 Å sideways from a site of Pt, with 5 Se at 2.40 (×2), 2.43 (×2) and 2.68 Å. One O lies 0.54 Å inwards and 0.13 Å sideways from a site of Se, with 2 Pt at 2.10 Å. The two sites are 2.50 Å apart. The Ni and the O are 2.28 Å apart.", "largest_moments_μB": ["Ni 1.11", "Se 0.10", "Se -0.08", "Se -0.08", "O 0.06", "Se -0.06", "Se -0.06"], "Bader_charges_e": ["Ni +0.75", "O -0.94"], "one_electron_levels_in_the_gap_eV": {"HSE06": ["0.07: up, filled, 86% on Se, 9% on Pt", "0.37: up, filled, 79% on Se, 10% on Pt, 8% on Ni", "1.50: up, empty, 70% on Se, 17% on Ni, 12% on Pt", "0.00: down, filled, 78% on Se, 11% on O, 10% on Pt", "0.13: down, filled, 75% on Se, 11% on O, 11% on Pt"], "r²SCAN+rVV10 with spin–orbit coupling": ["0.13: filled", "0.47: filled", "1.17: empty"]}, "charge_correction_eV": 0.76, "nearest_atoms": ["Ni 0.00 -1.07 -0.14", "O 0.00 1.07 0.66", "Pt 1.72 1.96 -0.16", "Pt -1.72 1.96 -0.16", "Se 1.74 -2.17 1.16", "Se -1.74 -2.17 1.16", "Se 1.80 -0.15 -1.43", "Se -1.80 -0.15 -1.43", "Se 0.00 -3.40 -1.45", "Se 0.00 3.13 -1.50", "Se -1.77 4.08 1.21", "Se 1.77 4.08 1.21", "Se 3.55 0.93 1.22", "Se -3.55 0.93 1.22", "Pt 1.82 -4.35 -0.06", "Pt -1.82 -4.35 -0.06", "Pt 3.65 -1.18 -0.09", "Pt -3.65 -1.18 -0.09"], "next_states_found": [{"higher_by_eV": {"HSE06": 0.46}, "net_spin_μB": 3, "structure": "One Ni lies 0.08 Å along the normal and 0.42 Å sideways from a site of Pt, with 1 O at 2.00 Å and 5 Se at 2.51 (×2), 2.61 (×2) and 2.85 Å. One O lies 0.55 Å inwards and 0.18 Å sideways from a site of Se, with 1 Ni at 2.00 Å and 2 Pt at 2.11 Å. The two sites are 2.50 Å apart. The Ni and the O are 1.99 Å apart."}]}, {"charge": -2, "method": "HSE06", "net_spin_μB": 2, "structure": "One Ni lies 0.20 Å sideways from a site of Pt, with 1 O at 2.16 Å and 5 Se at 2.53 (×2), 2.60 (×2) and 2.66 Å. One O lies 0.59 Å inwards and 0.10 Å sideways from a site of Se, with 2 Pt at 2.11 Å and 1 Ni at 2.16 Å. The two sites are 2.50 Å apart. The Ni and the O are 2.15 Å apart.", "largest_moments_μB": ["Ni 1.55", "Se 0.06", "Se 0.06", "Se 0.06", "Se 0.06", "Se 0.06"], "Bader_charges_e": ["Ni +0.88", "O -0.95"], "one_electron_levels_in_the_gap_eV": {"HSE06": ["0.04: up, filled, 68% on Se, 19% on O, 12% on Pt", "0.15: up, filled, 84% on Se, 10% on Pt", "0.25: up, filled, 80% on Se, 15% on Pt", "0.60: up, filled, 78% on Se, 11% on Pt, 8% on Ni", "0.72: up, filled, 80% on Se, 10% on Ni, 10% on Pt", "0.01: down, filled, 68% on Se, 17% on O, 14% on Pt", "0.20: down, filled, 81% on Se, 12% on Pt", "0.28: down, filled, 80% on Se, 9% on Pt, 6% on Ni, 6% on O", "0.33: down, filled, 79% on Se, 15% on Pt, 5% on Ni"], "r²SCAN+rVV10 with spin–orbit coupling": ["0.02 (×2): filled", "0.12: filled", "0.22: filled", "0.26: filled", "0.30: filled", "0.70: filled", "0.86: filled"]}, "charge_correction_eV": 3.07, "nearest_atoms": ["Ni 0.00 -1.01 -0.13", "O 0.00 1.01 0.60", "Pt 1.72 1.94 -0.18", "Pt -1.73 1.94 -0.18", "Se 1.85 -2.23 1.24", "Se -1.85 -2.23 1.24", "Se 1.92 -0.13 -1.51", "Se -1.92 -0.13 -1.51", "Se 0.00 -3.37 -1.36", "Se 0.00 3.10 -1.52", "Se 3.55 0.91 1.20", "Se -3.55 0.91 1.20", "Se 1.76 4.06 1.20", "Se -1.76 4.06 1.20", "Pt 1.83 -4.37 -0.03", "Pt -1.83 -4.37 -0.03", "Pt 3.67 -1.20 -0.09", "Pt -3.67 -1.20 -0.09"]}], "lowest_neutral_shapes_of_the_search": [{"method": "r²SCAN+rVV10, roughly, in the small cell", "above_the_lowest_eV": 0.0, "net_spin_μB": 0, "structure": "One Ni lies 0.05 Å along the normal and 0.16 Å sideways from a site of Pt, with 1 O at 2.03 Å and 5 Se at 2.39 (×3) and 2.43 (×2) Å. One O lies 0.60 Å inwards and 0.09 Å sideways from a site of Se, with 1 Ni at 2.03 Å and 2 Pt at 2.19 Å. The two sites are 2.51 Å apart. The Ni and the O are 2.04 Å apart."}, {"method": "r²SCAN+rVV10, roughly, in the small cell", "above_the_lowest_eV": 0.66, "net_spin_μB": 2, "structure": "One Ni lies 0.07 Å along the normal and 0.19 Å sideways from a site of Pt, with 1 O at 2.06 Å and 5 Se at 2.39 (×2), 2.42 (×2) and 2.71 Å. One O lies 0.63 Å inwards from a site of Se, with 1 Ni at 2.06 Å and 2 Pt at 2.15 Å. The two sites are 2.50 Å apart. The Ni and the O are 2.06 Å apart."}, {"method": "r²SCAN+rVV10, roughly, in the small cell", "above_the_lowest_eV": 1.46, "net_spin_μB": 2, "structure": "One Ni lies 0.26 Å sideways from a site of Pt, with 1 O at 1.97 Å and 5 Se at 2.37, 2.40, 2.44 (×2) and 2.54 Å. One O lies 1.00 Å inwards and 0.93 Å sideways from a site of Se, with 1 Se at 1.84 Å, 1 Ni at 1.97 Å and 1 Pt at 2.20 Å. From it, that site's other neighbours are 1 Pt at 3.05 Å. The two sites are 2.51 Å apart. The Ni and the O are 1.97 Å apart."}, {"method": "r²SCAN+rVV10, roughly, in the small cell", "above_the_lowest_eV": 2.32, "net_spin_μB": 2, "structure": "One Ni lies 0.11 Å along the normal and 0.84 Å sideways from a site of Pt, with 1 O at 1.94 Å, 3 Se at 2.30, 2.32 and 2.43 Å and 1 Pt at 2.82 Å. From it, that site's other neighbours are 2 Se at 2.98 and 3.73 Å. One O lies 0.21 Å along the normal and 1.37 Å sideways from a site of Pt, with 1 Se at 1.78 Å, 1 Ni at 1.94 Å and 1 Pt at 2.38 Å. A site of Se is empty, and around it Pt–Pt is 3.78 Å, against 3.68 Å in the perfect sheet. The two sites are 2.50 Å apart. The Ni and the O are 1.94 Å apart."}], "run_times": ["r²SCAN+rVV10 single point in our DFT code (36 atoms): 16 s on 4 vCPUs (AMD EPYC).", "r²SCAN+rVV10 rough relaxations of the search, up to eight in turn, in our DFT code, 19 runs (36 atoms): 48 to 1,334 s each on 4 vCPUs (AMD EPYC 9755).", "relaxations with a learned potential, and not DFT (36 atoms): 9 s on one shared H100.", "r²SCAN+rVV10 single point in our DFT code, 6 runs (75 atoms): 33 to 207 s each on 16 vCPUs (AMD EPYC, AMD EPYC 9755).", "r²SCAN+rVV10 relaxation in our DFT code, 10 runs (75 atoms): 113 to 319 s each on 16 vCPUs (AMD EPYC 9755).", "HSE06 single point in our DFT code (75 atoms): 195 s on 16 vCPUs (AMD EPYC).", "HSE06 relaxation in our DFT code, 18 runs (75 atoms): 13 to 29 s each on one H100.", "HSE06 search for a lower electronic state in our DFT code, 5 runs (75 atoms): 45 to 262 s each on one H100.", "r²SCAN+rVV10 search for a lower electronic state in our DFT code, 5 runs (75 atoms): 445 to 745 s each on 16 vCPUs (AMD EPYC 9755).", "screened hybrid single point in our DFT code (75 atoms): 23 s on one H200.", "screened hybrid single point with a search for a lower electronic state in our DFT code, 4 runs (75 atoms): 99 to 129 s each on one H100.", "rev-vdW-DF2 single point in our DFT code (75 atoms): 33 s on 16 vCPUs (AMD EPYC).", "rev-vdW-DF2 relaxation with a search for a lower electronic state in our DFT code, 4 runs (75 atoms): 152 to 472 s each on 16 vCPUs (AMD EPYC 9755, Intel Xeon 6975P-C).", "r²SCAN+rVV10 spin–orbit single point in our DFT code (75 atoms): 12 s on one H100.", "r²SCAN+rVV10 spin–orbit single point with a search for a lower electronic state in our DFT code, 4 runs (75 atoms): 26 to 53 s each on one H100."]}